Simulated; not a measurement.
{"formula": "Ra2AcSbO6", "space_group": "R-3", "property": "spin–orbit splittings at the band edges", "method": {"name": "r²SCAN with spin–orbit coupling", "program": "dft", "known_error": "In our tests on 11 semiconductors with no atom heavier than tellurium, r²SCAN's split-off energies were typically 5% under the measured ones (in Carrier and Wei, arXiv:cond-mat/0403409), while its gaps are usually too narrow, and its spin splittings have had only one test against measurement (Sakano et al., arXiv:1205.3005)."}, "notes": ["The bands, and so the gap, were made self-consistent with spin–orbit coupling, with no atom moved.", "The crystal has an inversion, which with time reversal keeps every level twofold, so no band's spins are split.", "Coordinates of k are in the reciprocal axes of the conventional cell.", "The remaining notes are on the crystal's structure and ground state.", "Nearly all the compounds of Ra from which the hull is built are copies of like elements' compounds, so a missing competing phase is likelier than usual.", "The gap in r²SCAN is typically 20 to 30% too narrow, by our tests.", "With spin–orbit coupling a gap in r²SCAN is usually too narrow, so it needn't be nearer the real one than the gap without."], "structure": {"cell": {"a": 6.276, "c": 15.237}, "sites": [["Ra", "6c", 0, 0, 0.2512], ["Ac", "3a", 0, 0, 0], ["Sb", "3b", 0, 0, 0.5], ["O", "18f", 0.0347, 0.4816, 0.2425]], "relaxed_in": "r²SCAN", "starting_structure": "a guess, made by putting other elements into another crystal's structure, with its cell estimated from like compounds, by learned potentials and a fit to DFT's volumes"}, "values": {"r²SCAN_gap_without_the_coupling_eV": 4.23, "r²SCAN_gap_with_the_coupling_eV": 4.09, "valence_top_at": "zone-boundary point k = (0, 0, 1.5)", "conduction_bottom_at": "Γ", "valence_spin_splitting_meV": 0, "valence_spin_splitting_coefficient_α_eV_Å": 0, "conduction_spin_splitting_meV": 0, "conduction_spin_splitting_coefficient_α_eV_Å": 0}, "ground_state": {"method": "r²SCAN", "program": "dft", "energy_above_hull_meV_per_atom": 0, "magnetic_order": "none"}, "notes_on_the_results": {"notes": ["Without the coupling, neither edge is a threefold level that lies clear of the other bands, so no split-off energy is given."]}, "run_times": {"this_property": ["r²SCAN+SOC single point with band energies (10 atoms, 4×4×4 k-mesh, with a search for the band edges over many further k-points): 65 s on 16 vCPUs (AMD EPYC)."]}}